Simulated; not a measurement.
{"formula": "Tl3(HSeO4)(SeO4)", "space_group": "Cm", "property": "relaxed structure and formation energy", "method": {"name": "r²SCAN", "program": "our DFT code", "known_error": "On oxides and halides in our tests, it missed measured formation enthalpies by 0.07 eV per atom and volumes by 1% on average. Its competing phases and elements may have used any of our builds. Put on one zero, their energies agreed within 0.13 meV per atom in nine of ten, but about one magnetic run in fifty ended in another state."}, "notes": ["A learned potential took the relaxation's first steps, and DFT finished it. No distortion of lower symmetry was looked for, except any that an order of spins or orbitals brings, so the crystal may be unstable against one.", "The values with spin–orbit coupling rest on a further run, with no atom moved. All the others leave it out. In our tests on six compounds, our DFT code and VASP differed by 0.01 eV per atom on average in the coupling's effect on the formation energy.", "The hull is built from a list of measured and predicted phases of these elements, in the same method. Most of those were relaxed by a learned potential and then loosely by DFT, which in a few left the potential's cell as it was.", "Without spin–orbit coupling, which lowers free atoms of Tl, Pb, Bi and Po, the cohesive energy is too high.", "A label such as Tl1 counts that element's sites, in the structure's order.", "The formation energy is relative to hcp Tl, H₂ molecules, trigonal Se and O₂ molecules.", "Our list of phases has no other structure of this formula, so none was compared.", "The gap in r²SCAN is typically 20 to 30% too narrow, by our tests.", "With spin–orbit coupling a gap in r²SCAN is usually too narrow, so it needn't be nearer the real one than the gap without."], "values": {"formation_energy_eV_per_atom": -0.884, "energy_above_hull_meV_per_atom": 5, "cohesive_energy_eV_per_atom": 3.48, "band_gap_eV": 3.96, "gap_is_direct": false, "least_direct_gap_eV": 4.05, "density_g_per_cm3": 6.35, "volume_Å3_per_atom": 16.82, "magnetic_order": "none", "formation_energy_with_spin_orbit_eV_per_atom": -0.841, "band_gap_with_spin_orbit_eV": 3.85, "least_direct_gap_with_spin_orbit_eV": 3.88, "dimensions_of_bonding": 3, "is_polar": true, "nearest_neighbours_Å": {"H–O": 1.03, "Se–O": 1.62, "Tl–O": 2.79}, "neighbours": {"Tl1, Tl2 and Tl3": "10 O at 2.79 to 3.32 Å [more O from 3.80 Å]", "H": "1 O at 1.03 Å, facing 1 O at 1.55 Å (O–H···O 177°)", "Se1 and Se2": "4 O at 1.62 to 1.75 Å [SeO₄ tetrahedron, angles 105 to 114°]", "O1, O5 and O6": "1 Se at 1.62 to 1.65 Å and 4 Tl at 2.89 to 3.17 Å", "O2": "1 H at 1.03 Å, 1 Se at 1.75 Å and 3 Tl (1 at 3.16 and 2 at 3.32 Å)", "O3": "1 H at 1.55 Å (bonded to another atom), 1 Se at 1.67 Å and 3 Tl (1 at 3.20 and 2 at 3.22 Å)", "O4": "1 Se at 1.64 Å and 4 Tl (1 at 2.79, 1 at 3.15 and 2 at 3.16 Å)"}, "shortest_distances_of_other_pairs_Å": {"Tl–Tl": 3.73}, "lowest_mixture_of_other_formulas": [{"formula": "Tl2SeO4", "space_group": "P2_12_12_1", "share_of_atoms": 0.583, "formation_energy_eV_per_atom": -0.91, "structure_is_from": "the Materials Project"}, {"formula": "Tl2(SeO3)3", "space_group": "P2_1/c", "share_of_atoms": 0.167, "formation_energy_eV_per_atom": -0.812, "structure_is_from": "the Materials Project"}, {"formula": "TlSeO4", "space_group": "R-3", "share_of_atoms": 0.143, "formation_energy_eV_per_atom": -0.776, "structure_is_by_analogy": true}, {"formula": "H2O", "space_group": "Cmc2_1", "share_of_atoms": 0.107, "formation_energy_eV_per_atom": -1.045, "structure_is_from": "the Materials Project"}], "energy_above_that_mixture_meV_per_atom": 5}, "structure": {"cell": {"a": 10.385, "b": 5.997, "c": 8.216, "beta": 113.03}, "sites": [["Tl", "2a", 0, 0, 0], ["Tl", "2a", 0.1974, 0, 0.5825], ["Tl", "2a", 0.3905, 0, 0.201], ["H", "2a", 0.6663, 0, 0.5976], ["Se", "2a", 0.6211, 0, 0.8419], ["Se", "2a", 0.7773, 0, 0.3695], ["O", "2a", 0.4746, 0, 0.8694], ["O", "2a", 0.5723, 0, 0.6127], ["O", "2a", 0.8114, 0, 0.5856], ["O", "2a", 0.9224, 0, 0.3341], ["O", "4b", 0.1847, 0.2732, 0.2855], ["O", "4b", 0.2133, 0.2728, 0.9104]], "relaxed_in": "r²SCAN", "before_relaxation": {"source": "a guess, made by putting other elements into another crystal's structure, and relaxing or resizing it with learned potentials", "space_group": "Cm", "cell": {"a": 10.316, "b": 6.017, "c": 8.231, "beta": 112.41}, "sites": [["Tl", "2a", 0, 0, 0], ["Tl", "2a", 0.1859, 0, 0.5813], ["Tl", "2a", 0.3891, 0, 0.1964], ["H", "2a", 0.6639, 0, 0.5981], ["Se", "2a", 0.6154, 0, 0.8412], ["Se", "2a", 0.7689, 0, 0.3661], ["O", "2a", 0.4675, 0, 0.8691], ["O", "2a", 0.5688, 0, 0.6136], ["O", "2a", 0.8066, 0, 0.5824], ["O", "2a", 0.9129, 0, 0.325], ["O", "4b", 0.1746, 0.2745, 0.2857], ["O", "4b", 0.207, 0.2726, 0.9093]]}}, "notes_on_the_results": {"notes": ["Through their 10 O, Tl1 and Tl3 each share faces with 6 Tl, edges with 1 Tl and 3 Se, and corners with 6 Tl and 4 Se. Through its 10 O, Tl2 shares faces with 6 Tl, edges with 4 Tl and 4 Se, and corners with 2 Se. Through its 4 O, each Se shares edges with 5 Tl, and corners with 5 Tl.", "The relaxed crystal is itself among the listed phases, one built by analogy with a form of Rb₃HSe₂O₈.", "No moments survive from a start with parallel spins.", "The band gap is indirect, from a point near k = (1, 0.17, 0) to a point near k = (0.17, 0, −0.5). The least direct gap lies at the zone-boundary point k = (1, 0, 0). Here k is in the reciprocal axes of the conventional cell."]}, "run_times": {"relaxation_and_ground_state": ["The learned potential PET-MAD, first guess at the structure, which DFT may not use (14 atoms): 17 s on 4 vCPUs (AMD EPYC).", "Our DFT code, r²SCAN single point, 2 runs (14 atoms): 13 s (24 k-points) and 42 s (48 k-points, spin-polarised) on 4 vCPUs (Intel Xeon).", "Our DFT code, r²SCAN relaxation, 2 runs (14 atoms): 8 s (48 k-points, 9 steps) and 41 s (192 k-points, 2 steps) on 16 vCPUs (AMD EPYC).", "Our DFT code, r²SCAN single point with band energies, 2 runs (14 atoms, 48 k-points): 15 s (bands at 91 k-points) and 18 s (bands at 57 k-points) on 16 vCPUs (Intel Xeon).", "Our DFT code, r²SCAN single point with band energies (14 atoms, 48 k-points, bands at 20 k-points): 28 s on 4 vCPUs (Intel Xeon).", "Our DFT code, r²SCAN+SOC single point with band energies, 2 runs (14 atoms, 24 k-points): 10 s (with a search for the band edges over many further k-points) and 11 s (bands at 14 k-points) on 16 vCPUs.", "Together these used 34 vCPU-minutes."]}}